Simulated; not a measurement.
{"formula": "CaCu9Zn2", "space_group": "I4_1/amd", "property": "plasma frequency and Fermi velocity", "method": {"name": "r²SCAN", "program": "The DFT code and BoltzTraP2 26.3.1", "known_error": "In our tests on 28 metals, its plasma frequencies missed the measured ones by 13% in the median and were mostly too high, most of all in the magnets Fe and FeSn, at 1.7 and 2.6 times the measured."}, "notes": ["BoltzTraP2 interpolated the bands from 3272 irreducible k-points. The sums over the Fermi surface are at 300 K, without spin–orbit coupling. The plasma frequency is Drude's, unscreened. All electrons are taken to have one mean free path λ, which isn't calculated. Correlations that make electrons heavier are left out."], "values": {"plasma_frequency_eV": 4.68, "rms_fermi_velocity_1e5_m_per_s": 6.37, "resistivity_times_mean_free_path_1e-16_ohm_m2": 15.5, "lowest_plasma_frequency_eV": 4.32, "highest_plasma_frequency_eV": 5.33, "resistivity_times_mean_free_path_along_best_axis_1e-16_ohm_m2": 12.5, "resistivity_times_mean_free_path_along_worst_axis_1e-16_ohm_m2": 17.7}, "structure": {"origin_choice": 2, "cell": {"a": 10.005, "c": 6.522}, "sites": [["Ca", "4a", 0, 0.75, 0.125], ["Cu", "4b", 0, 0.25, 0.375], ["Cu", "32i", 0.1231, 0.0421, 0.1816], ["Zn", "8d", 0, 0, 0.5]], "relaxed_in": "r²SCAN", "starting_structure": "a calculated one from the Alexandria database"}, "ground_state": {"method": "r²SCAN", "program": "dft", "energy_above_hull_meV_per_atom": 25, "magnetic_order": "none"}, "notes_on_the_results": {"notes": ["The plasma frequency is 4.32 eV in the ab plane and 5.33 along c, with a root mean square of 4.68. On their own k-mesh, these sums have 0.28 states per eV and atom at the Fermi level.", "The resistivity times λ is 17.7 × 10⁻¹⁶ Ω m² in the ab plane and 12.5 along c, with a harmonic mean of 15.5."]}, "run_times": {"this_property": ["r²SCAN single point with band energies, 21 runs (24 atoms, 160 k-points): from 31 s (bands at 36 k-points) to 3.7 min (bands at 409 k-points) on 16 vCPUs, summing to 39 min.", "BoltzTraP2, band interpolation and Boltzmann transport, 5 runs (24 atoms, 10 bands): from 4 s (36 irreducible k-points) to 14 s (1,188 irreducible k-points) on 4 vCPUs (Intel Xeon), summing to 42 s.", "BoltzTraP2, band interpolation and Boltzmann transport (24 atoms, 10 bands, 3,272 irreducible k-points): 81 s on 32 vCPUs (AMD EPYC).", "Together these used 11 vCPU-hours."]}}